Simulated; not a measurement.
{"formula": "Sb4SiTe7", "space_group": "P-3m1", "property": "orbital make-up of the electronic states", "method": {"name": "r²SCAN+rVV10, with Löwdin's projections of the states", "program": "our DFT code", "known_error": "In our tests on 61 crystals, our DFT code and VASP agreed within 0.05 eV on a centre and 1 point on a share nine times in ten, but another choice of orbitals often changes a share by 10 to 60% of itself, and typically moves a centre by 0.1 eV, or by 0.3 for an early metal's d and 0.7 for a metal's p."}, "notes": ["Our DFT code projects the states on free atoms' orbitals, made orthogonal by Löwdin's method, and our own script averages over energy, so counts and shares are approximate.", "A shell's centre is the mean energy of the middle 80% of its filled states, over all its element's atoms, and its marks are the means around their 10% and 90% points. Its count includes its share of the bonds, so a formally empty shell has one too.", "Energies are from the valence-band top, and states are counted down to −17 eV. A shell may have gaps between its marks, so its centre is a mean and needn't be a level. Weight in a distant band can pull a mark far out, and the centre too.", "The shares of the highest filled and the lowest empty state are means over any states that are degenerate with them. Those within 0.3 eV can differ, since a flatter band nearby can outweigh that state.", "The rest of the states lies in shells that aren't named, such as most elements' outer s, or in no orbital, as between the atoms.", "These states are calculated without spin–orbit coupling, which would split Sb 5p and Te 5p, and could mix or swap the make-up of the band edges.", "The remaining notes are on the crystal's structure and ground state.", "Without spin–orbit coupling, a narrow gap in r²SCAN+rVV10 of a compound of Sb, Te, Hg or Tl can be too wide as well as too narrow.", "With spin–orbit coupling a gap in r²SCAN+rVV10 is usually too narrow, so it needn't be nearer the real one than the gap without."], "values": {"filled_shells": {"Sb 5s": {"electrons_per_atom": 1.9, "centre_eV": -9.32, "lower_mark_eV": -12.8, "upper_mark_eV": -2.4}, "Sb 5p": {"electrons_per_atom": 2.8, "centre_eV": null, "lower_mark_eV": null, "upper_mark_eV": -2.2}, "Si 3p": {"electrons_per_atom": 2.2, "centre_eV": null, "lower_mark_eV": null, "upper_mark_eV": -2.0}, "Te 5s": {"electrons_per_atom": 1.9, "centre_eV": -11.58, "lower_mark_eV": -13.0, "upper_mark_eV": -7.1}, "Te 5p": {"electrons_per_atom": 4.2, "centre_eV": -3.12, "lower_mark_eV": -6.6, "upper_mark_eV": -1.0}}, "shares_within_0.3_eV_of_the_valence_band_top_percent": {"Te 5p": 69, "Sb 5s": 12, "Sb 5p": 6, "Te 5s": 2, "Si 3p": 1, "the rest": 11}, "shares_within_0.3_eV_of_the_conduction_band_bottom_percent": {"Sb 5p": 49, "Te 5p": 25, "Si 3p": 16, "Te 5s": 5, "Sb 5s": 1, "the rest": 4}, "shares_of_the_highest_filled_state_percent": {"Te 5p": 73, "Sb 5s": 18, "the rest": 9}, "shares_of_the_lowest_empty_state_percent": {"Sb 5p": 46, "Te 5p": 28, "Si 3p": 22, "the rest": 4}}, "structure": {"cell": {"a": 4.247, "c": 24.018}, "sites": [["Sb", "2d", "1/3", "2/3", 0.1505], ["Sb", "2d", "1/3", "2/3", 0.417], ["Si", "1a", 0, 0, 0], ["Te", "1b", 0, 0, 0.5], ["Te", "2c", 0, 0, 0.222], ["Te", "2d", "1/3", "2/3", 0.6544], ["Te", "2d", "1/3", "2/3", 0.9339]], "relaxed_in": "r²SCAN+rVV10", "starting_structure": "a calculated one from the Alexandria database"}, "ground_state": {"method": "r²SCAN+rVV10", "program": "our DFT code", "energy_above_hull_meV_per_atom": 62, "magnetic_order": "none"}, "notes_on_the_results": {"notes": ["Part of Sb 5p lies far down, among the s bands, which pull its lower mark down to −9.7 eV, and can pull its centre too, which comes out at −4.27 eV, so neither is given as a value.", "Part of Si 3p lies far down, among the s bands, which pull its lower mark down to −11.1 eV, and can pull its centre too, which comes out at −4.35 eV, so neither is given as a value."]}, "run_times": {"this_property": ["Our DFT code, r²SCAN+rVV10 single point with density of states (12 atoms, 192 k-points, 675-point k-mesh for the density of states): 27 s on 16 vCPUs (AMD EPYC)."]}}